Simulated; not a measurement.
{"formula": "ZrPtIn", "space_group": "P-62c", "property": "optical response and colour of a metal", "method": {"name": "r²SCAN", "program": "dft", "known_error": "In our tests on 21 metals, its reflectance near 633 nm missed the measured one by 4 percentage points in the median, but by 19 to 28 in copper, TiN and AuAl₂, and in an earlier test by 38 in VN."}, "notes": ["The spectrum is that of independent particles, without local fields or spin–orbit coupling. The free electrons' damping isn't calculated, but taken as 0.1 eV. The transitions between bands are smeared by 0.1 eV, and their lifetimes, which would smooth peaks and dips, are left out.", "A reflectance is a flat surface's at normal incidence, and the colour is that of its mirror reflection in daylight. They and ε are means over polarisations. The film is free-standing and has that mean ε, and the sunlight is AM1.5G. The sphere is far smaller than the wavelength, and a value for a range is a mean over photon energy.", "The lowest plasmon is taken as the first energy at which ε₁ rises through zero with an ε₂ under 2, or under 5 if that zero is sharp. The strongest peak of energy loss can lie far higher. Over 8 eV ε₁ often grazes zero, so the plasmon can be many eV wide, and another zero could have counted. Its energy hasn't been tested against measurement."], "caution": "The crystal's structure or ground state is in some doubt; see the notes after the results.", "structure": {"cell": {"a": 7.458, "c": 7.29}, "sites": [["Zr", "6h", 0.019, 0.4088, 0.25], ["Pt", "2b", 0, 0, 0.25], ["Pt", "4f", "1/3", "2/3", 0.5364], ["In", "6g", 0.7309, 0, 0]], "relaxed_in": "r²SCAN", "starting_structure": "a calculated one from the Open Quantum Materials Database"}, "values": {"unscreened_plasma_energy_of_free_electrons_eV": 1.5, "least_unscreened_plasma_energy_over_polarisations_eV": 0.98, "polarisation_of_plasmon_and_onset": "along c", "lowest_plasmon_eV": 13.48, "interband_onset_eV": null, "reflectance_percent": {"450 nm": 50, "550 nm": 57, "633 nm": 56, "650 nm": 56}, "permittivity_at_633_nm": {"ε1": 10, "ε2": 31}, "interband_ε2": {"0.5 eV": 26, "0.75 eV": 23, "1 eV": 26, "1.25 eV": 29, "1.5 eV": 26, "2 eV": 31, "3 eV": 15, "5 eV": 12}, "colour_CIELAB": {"L*": 80, "a*": -1, "b*": 6, "C*": 7}, "sunlight_absorbed_by_an_opaque_piece_percent": 46, "daylight_through_a_10_nm_film_percent": 17, "width_of_hyperbolic_range_eV": 0.0, "absorption_of_a_small_sphere_in_water_um2_per_um3": {"400 to 700 nm": 12, "700 to 1350 nm": 3.2}, "mean_interband_ε2_from_800_to_2500_nm": 26}, "ground_state": {"method": "r²SCAN", "program": "dft", "energy_above_hull_meV_per_atom": 0, "magnetic_order": "none"}, "notes_on_the_results": {"notes": ["The free electrons' plasma energy is 1.50 eV (1.0 across c and 2.2 along c). The plasmon is given for light polarised along c, where the crystal conducts best. That polarisation's ε₁ first rises through zero at 0.21 eV, but with an ε₂ of 95 that is too damped to count as a plasmon. The lowest zero that is sharp, or has little loss, is the plasmon at 13.48 eV.", "Up to 8 eV, the mean ε₂ of the transitions between bands has a local peak of 31 at 2.0 eV. For light polarised along c, the ε₂ of the transitions between bands is already over 1 at 0.3 eV, the lowest energy that is looked at, so no onset is given. A clear window, in which it stays under 1 just above the plasmon, is looked for only where the plasmon lies under 5 eV.", "At 633 nm, depending on the polarisation, it reflects 58% across c and 53% along c, a contrast of 6 points by the unrounded values.", "The absorption of a small sphere of it in water has no strong, clear peak between 0.5 and 5 eV, but rises to 42 μm² per μm³ by 5 eV. The sphere's plasmon needs ε₁ near −3.5 and a small ε₂.", "From 4.22 eV to 4.86 eV, ε₁ is negative for one polarisation and positive for another, and that is the widest of several such stretches. But to count as hyperbolic it has to be larger in size than ε₂ in both, and no such range is 0.05 eV wide. Within that stretch it comes nearest at 4.47 eV, where ε is 1.2 + 12i across c and −1.3 + 13i along c.", "The remaining notes are on the crystal's structure and ground state.", "Learned potentials relaxed some other structures of this formula and put them higher, and DFT didn't calculate them, so one may still be lower.", "Spin–orbit coupling takes the ground state's density of states at the Fermi level from 0.35 to 0.26 per eV per atom."]}, "run_times": {"this_property": ["r²SCAN single point with independent-particle optics (18 atoms, 6×6×6 k-mesh, 291 bands, k·p interpolation between the k-points): 3.3 min on 4 vCPUs (AMD EPYC)."]}}